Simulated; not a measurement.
{"formula": "La5Sc4Au4", "space_group": "I4/m", "property": "relaxed structure and formation energy", "method": {"name": "r²SCAN", "program": "our DFT code", "known_error": "On alloys and other crystals with few anions or none in our tests, it missed measured formation enthalpies by 0.05 eV per atom and volumes by 1.5% on average. Its competing phases and elements may have used any of our builds. Put on one zero, their energies agreed within 0.13 meV per atom in nine of ten, but about one magnetic run in fifty ended in another state."}, "notes": ["DFT took every step of the relaxation. No distortion of lower symmetry was looked for, except any that an order of spins or orbitals brings, so the crystal may be unstable against one.", "The values with spin–orbit coupling rest on a further run, with no atom moved and the spins started along c. All the others leave it out. In our tests on six compounds, our DFT code and VASP differed by 0.01 eV per atom on average in the coupling's effect on the formation energy.", "The hull is built from a list of measured and predicted phases of these elements, in the same method. Most of those were relaxed by a learned potential and then loosely by DFT, which in a few left the potential's cell as it was.", "In our tests the cohesive energies of 22 transition metals missed by 0.4 eV per atom on average, and a compound carries its elements' errors in proportion.", "The states at the Fermi level are averaged over about 0.1 eV.", "A label such as La1 counts that element's sites, in the structure's order.", "The formation energy is relative to double hcp La, hcp Sc (ferromagnetic in r²SCAN, unlike the real metal; the moments lower that metal by about 40 meV per Sc atom) and fcc Au.", "Our list of phases has no other structure of this formula, so none was compared."], "caution": "Some of these results are doubtful; see the notes after them.", "values": {"formation_energy_eV_per_atom": -0.541, "energy_above_hull_meV_per_atom": 94, "cohesive_energy_eV_per_atom": 4.34, "band_gap_eV": 0.0, "states_at_fermi_level_per_eV_per_atom": 0.86, "unenhanced_sommerfeld_coefficient_mJ_per_K2_per_mol_of_atoms": 2.03, "density_g_per_cm3": 7.8, "volume_Å3_per_atom": 27.22, "magnetic_order": "antiferromagnetic", "kind_of_order_is_decided_in_this_method": false, "net_moment_μB_per_formula_unit": 0.0, "formation_energy_with_spin_orbit_eV_per_atom": -0.567, "band_gap_with_spin_orbit_eV": 0.0, "states_at_fermi_level_with_spin_orbit_per_eV_per_atom": 0.9, "dimensions_of_bonding": 3, "is_polar": false, "nearest_neighbours_Å": {"Sc–Au": 2.76, "La–Au": 3.2}, "neighbours": {"La1": "4 Au at 3.32 Å and 10 La (2 at 3.87 and 8 at 3.93 Å)", "La2": "5 Au (2 at 3.20, 2 at 3.26 and 1 at 3.70 Å), 4 Sc (2 at 3.52, 1 at 3.73 and 1 at 3.75 Å) and 6 La (2 at 3.66, 2 at 3.87 and 2 at 3.93 Å)", "Sc": "3 Au (2 at 2.76 and 1 at 3.30 Å, the nearest two 89° apart), 4 Sc at 3.28 Å and 4 La (2 at 3.52, 1 at 3.73 and 1 at 3.75 Å) [1 more Sc at 3.74 Å]", "Au": "3 Sc (2 at 2.76 and 1 at 3.30 Å, the nearest two 89° apart) and 6 La at 3.20 to 3.70 Å"}, "shortest_distances_of_other_pairs_Å": {"Au–Au": 3.87}, "lowest_mixture_of_other_formulas": [{"formula": "LaScAu", "space_group": "P4/nmm", "share_of_atoms": 0.923, "formation_energy_eV_per_atom": -0.687, "structure_is_from": "OQMD"}, {"formula": "La", "share_of_atoms": 0.077}], "energy_above_that_mixture_meV_per_atom": 94, "lower_form_from_a_second_start": {"space_group": "I4/m", "cell": {"a": 12.044, "c": 4.879}, "sites": [["La", "2a", 0, 0, 0], ["La", "8h", 0.3041, 0.3714, 0], ["Sc", "8h", 0.0981, 0.5864, 0], ["Au", "8h", 0.0722, 0.2627, 0]]}}, "structure": {"cell": {"a": 13.516, "c": 3.875}, "sites": [["La", "2a", 0, 0, 0], ["La", "8h", 0.2906, 0.3577, 0], ["Sc", "8h", 0.1167, 0.5742, 0], ["Au", "8h", 0.043, 0.2416, 0]], "relaxed_in": "r²SCAN", "before_relaxation": {"source": "a calculated one from the Alexandria database", "space_group": "I4/m", "cell": {"a": 13.468, "c": 3.875}, "sites": [["La", "2a", 0, 0, 0], ["La", "8h", 0.2868, 0.355, 0], ["Sc", "8h", 0.116, 0.5722, 0], ["Au", "8h", 0.0437, 0.2391, 0]]}}, "notes_on_the_results": {"notes": ["A second start reached a lower form with another magnetic state, so the kind of order isn't decided.", "Started from a learned potential's guess instead, DFT relaxes the crystal into another form, with space group I4/m and 27.22 Å³ per atom, which is 17 meV per atom lower, and which the energy above the hull doesn't count. That form is ferromagnetic, with moments of up to 0.25 μB within atomic spheres.", "Neighbours in that form: La1 has 4 Au at 3.28 Å and 8 La at 3.73 Å [cuboctahedron]. La2 has 5 Au (1 at 3.08, 2 at 3.28 and 2 at 3.53 Å), 4 Sc (1 at 3.54, 1 at 3.59 and 2 at 3.60 Å) and 6 La (2 at 3.73, 2 at 3.99 and 2 at 4.02 Å). Sc has 3 Au (1 at 2.74 and 2 at 2.96 Å), 5 Sc (1 at 3.15 and 4 at 3.30 Å) and 4 La (1 at 3.54, 1 at 3.59 and 2 at 3.60 Å). Au has 3 Sc (1 at 2.74 and 2 at 2.96 Å) and 6 La (1 at 3.08, 3 at 3.28 and 2 at 3.53 Å).", "The other values and the later notes are of the crystal, and not of that form.", "DFT often gives a metal weak moments that the real one lacks, so this one's may not be real."]}, "run_times": {"relaxation_and_ground_state": ["The learned potential PET-MAD, first guess at the structure, which DFT may not use (13 atoms): 13 s on 4 vCPUs (AMD EPYC).", "Our DFT code, r²SCAN single point, 8 runs (13 atoms): from 10 s (80 k-points, light settings) to 40 s (96 k-points, spin-polarised, light settings) on 4 vCPUs (AMD EPYC), summing to 3.1 min.", "Our DFT code, r²SCAN single point, 20 runs: from 12 s (13 atoms, 80 k-points, spin-polarised, light settings) to 5.8 min (26 atoms, 160 k-points, spin-polarised) on 16 vCPUs, summing to 27 min.", "Our DFT code, r²SCAN relaxation, 7 runs: from 11 s (13 atoms, 135 k-points, 4 steps) to 15 min (26 atoms, 72 k-points, spin-polarised, 10 steps) on 16 vCPUs, summing to 19 min.", "Our DFT code, r²SCAN single point (26 atoms, 48 k-points, spin-polarised, light settings): 4.4 min on 16 vCPUs (AMD EPYC).", "Our DFT code, r²SCAN single point with band energies (26 atoms, 162 k-points, bands at 60 k-points, spin-polarised): 2.2 min on 16 vCPUs (AMD EPYC).", "Our DFT code, r²SCAN single point with density of states (26 atoms, 32 k-points, 256-point k-mesh for the density of states, spin-polarised): 59 s on 16 vCPUs (Intel Xeon).", "Our DFT code, r²SCAN+SOC single point with density of states (26 atoms, 32 k-points, 256-point k-mesh for the density of states): 7.2 min on 16 vCPUs (Intel Xeon).", "Together these used 16 vCPU-hours."]}}